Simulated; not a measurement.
{"film": "borosilicate glass with four B to 15 Si", "guest": "Fe", "method": "Plane-wave PAW DFT in our DFT code, at Γ, in fixed periodic cells with one added atom of the guest. Many starts were proposed by a learned potential, and r²SCAN found every structure here, with a cutoff of 330 eV, coarse grids and a held total spin. Energies are single points at those structures, with a free spin and the program's search for lower electronic states, in r²SCAN, r²SCAN+rVV10 and PBEsol at 570 eV, and in HSE06 and DD-PBE0 at 510 eV. (The cutoffs are smooth, and the program's warnings quote their upper ends, 10% higher.) Another method may prefer another site, spin or path than r²SCAN's. DD-PBE0 is PBE0 with 1/ε∞ of exact exchange, here 0.47. A full shell with a wide gap was tested for a magnetic state only in r²SCAN. There is no spin–orbit coupling, and no thermal or zero-point term. A cell's highest filled and lowest empty Kohn–Sham levels are given where they lie at the guest, shifted for its images, which can put them outside the gap.", "cells": "The film is modelled by 5 periodic cells, with no surface, which were chosen from 12 for a low energy and a wide gap. Each was built from chosen groups, with no dangling bond, by Wooten, Winer and Weaire's bond switching on our own rough springs, at a chosen 2.12 g/cm³, so its chemistry is assumed, and a deposited film has more defects. The learned potential PET-MAD-S 1.6 then relaxed each, with or without a brief anneal, and kept whichever of 40 or more local disturbances lowered it, and r²SCAN+rVV10 relaxed it to zero stress. This record uses 2 of them.", "check_against_measurements": "We found no measured energy of solution or charge level to check these against. Ten ions' bonds in silica, two silicate glasses and As₂Se₃ were a mean of 3.7% from those in X-ray absorption, and mostly too long, which missed our mark of 3%. The measured ions have compensating charges nearby, which these lack, and six are in a glass of another composition.", "known_errors": "Cells scatter by a median 0.14 eV, and in 10 trials another seed's first search moved the stablest energy by a mean of 0.15 eV (each about 6% of a typical one), and at worst by 0.65 eV. In cells four times as large, 9 energies at charge +1 moved by a mean of 0.02 eV (about 1%), 16 at +2 by 0.10 eV (2%), and 10 at higher charges by 0.25 eV (5%), and at worst by 0.53 eV. About a tenth of charged sites have a potential that is centred away from the guest, and can be further off. VASP's r²SCAN, at the same structures, differed from 21 energies of solution by a mean of 0.04 eV (1.5%). A search twice as hard found a site over 0.1 eV lower for 16 of 81 charges, and ended that much higher for 3. Real films have rarer and deeper sites, and other defects, than a few small cells do, and their density may differ.", "film_alone": {"atoms_in_a_cell": {"Si": 30, "B": 8, "O": 72}, "density_g_per_cm3": 2.11, "r²SCAN_permittivity_at_Γ_as_a_median_of_three_cells": {"static": 3.62, "optical": 2.11}, "gap_at_Γ_eV": {"r²SCAN": 6.36, "r²SCAN+rVV10": 6.22, "PBEsol": 5.68, "HSE06": 7.48, "DD-PBE0": 10.54}}, "definitions": "An energy of solution is that of moving one atom from its own crystal (ferromagnetic bcc Fe, relaxed in each semilocal method on a dense mesh), or from the vacuum, to the lowest site found in a cell. Any electrons go to or from the middle of that method's gap. A real contact sets another Fermi level, and each eV higher adds the charge × 1 eV, so a negative energy needn't mean that the metal dissolves. A charge is the whole cell's, and needn't be the guest's oxidation state. Its images are corrected by Kumagai and Oba's scheme. Charges from −1 to +3 were tried. A learned potential relaxed over 100 starts in a cell, in its voids and its bonds, and at each charge r²SCAN relaxed the lowest few and some others. The guest replaces no atom, so a slow reaction with the film could end lower. A charge has values only if r²SCAN leaves no loose electron, hole or spin in the film in at least half of the cells, though the film's own bonds may take up or give a pair of electrons. A level under 0 or over the gap lies in a band. Two of the film's atoms count as bonded up to 0.33 Å over their covalent radii's sum, unless both are Si, Ge, B or P and they share two or more N, O or C neighbours. A bond is listed as broken or made only if their distance also changes by over 0.5 Å, and a metal's contacts with metals, Si or Ge aren't listed.", "stablest_charge_at_mid-gap": {"r²SCAN": "+1", "r²SCAN+rVV10": "+1", "PBEsol": "+1", "HSE06": "+1", "DD-PBE0": "+2"}, "its_mean_energy_of_solution_eV": {"from_its_crystal": {"r²SCAN": 2.89, "r²SCAN+rVV10": 2.82, "PBEsol": 3.79}, "from_the_free_atom": {"r²SCAN": -1.74, "r²SCAN+rVV10": -2.06, "PBEsol": -1.87, "HSE06": -1.51, "DD-PBE0": -1.83}}, "references'_moments_μB": {"the_free_atom": 4.0, "an_atom_of_its_crystal": {"r²SCAN": 2.6, "r²SCAN+rVV10": 2.6, "PBEsol": 2.1}}, "mean_charge_levels_over_the_valence_edge_eV": {"r²SCAN": {"+3/+2": -1.23, "+2/+1": 2.15, "+1/0": 3.9, "0/−1": 4.9}, "r²SCAN+rVV10": {"+3/+2": -1.22, "+2/+1": 2.16, "+1/0": 3.9, "0/−1": 4.87}, "PBEsol": {"+3/+2": -1.11, "+2/+1": 1.88, "+1/0": 3.4, "0/−1": 4.26}, "HSE06": {"+3/+2": -0.97, "+2/+1": 3.21, "+1/0": 4.72, "0/−1": 6.1}, "DD-PBE0": {"+3/+2": 0.62, "+2/+1": 5.52, "+1/0": 6.6, "0/−1": 8.53}}, "methods_agree_on": {"the_stablest_charge": false, "the_sign_from_its_crystal": true, "the_sign_from_the_free_atom": true}, "by_charge": {"−1": {"mean_from_its_crystal_eV": {"r²SCAN": 5.33, "r²SCAN+rVV10": 5.37, "PBEsol": 5.77}, "mean_from_the_free_atom_eV": {"r²SCAN": 0.7, "r²SCAN+rVV10": 0.49, "PBEsol": 0.11, "HSE06": 1.83, "DD-PBE0": 3.01}, "r²SCAN_lowest_sites": {"cell 1": {"from_its_crystal_eV": 5.53, "charge_correction_in_that_eV": 0.39, "film's_bonds_changed": {"broken": {"Si–O": 1}}, "neighbours_Å": "O 1.90, Si 2.24, O 2.40", "guest's_Bader_charge_e": 0.45, "cell's_moment_μB": 3.0, "guest's_Hirshfeld_moment_μB": 2.94, "highest_filled_level": {"over_the_film's_valence_edge_eV": 6.0, "share_on_the_guest": 0.8}, "atoms_within_3.6_Å_of_the_guest_xyz": "O 0.14 1.70 0.83; Si 0.91 -1.75 1.07; O -1.28 1.25 -1.61; O -2.70 1.59 0.28; B -2.50 1.62 -1.06; Si 1.06 2.36 1.90; O 0.56 -1.72 2.71; O 2.60 -1.77 1.14; O 2.51 -0.20 -2.33; O 0.63 -3.38 0.75"}, "cell 2": {"charge_correction_in_that_eV": 0.36, "film's_bonds_changed": {"broken": {"Si–O": 2, "B–O": 1}, "made": {"Si–B": 1, "Si–O": 1, "B–O": 1}}, "neighbours_Å": "O 1.80, O 1.97, B 2.30, O 2.50", "guest's_Bader_charge_e": 0.97, "cell's_moment_μB": 3.0, "guest's_Hirshfeld_moment_μB": 3.03, "highest_filled_level": {"over_the_film's_valence_edge_eV": 4.99, "share_on_the_guest": 0.75}, "lowest_empty_level": {"over_the_film's_valence_edge_eV": 6.77, "share_on_the_guest": 0.71}}}}, "+1": {"mean_from_its_crystal_eV": {"r²SCAN": 2.89, "r²SCAN+rVV10": 2.82, "PBEsol": 3.79}, "mean_from_the_free_atom_eV": {"r²SCAN": -1.74, "r²SCAN+rVV10": -2.06, "PBEsol": -1.87, "HSE06": -1.51, "DD-PBE0": -1.58}, "r²SCAN_lowest_sites": {"cell 1": {"from_its_crystal_eV": 2.89, "charge_correction_in_that_eV": 0.44, "film's_bonds_changed": "none", "neighbours_Å": "O 1.91, O 1.94", "guest's_Bader_charge_e": 0.83, "cell's_moment_μB": 3.0, "guest's_Hirshfeld_moment_μB": 2.95, "highest_filled_level": {"over_the_film's_valence_edge_eV": 2.37, "share_on_the_guest": 0.82}, "lowest_empty_level": {"over_the_film's_valence_edge_eV": 4.43, "share_on_the_guest": 0.89}, "atoms_within_3.6_Å_of_the_guest_xyz": "O -0.70 1.66 -0.64; O 0.89 -1.50 0.85; O 1.44 0.63 2.24; B -1.93 2.10 -0.05; Si 1.77 -0.95 2.17; B 0.80 -2.86 0.41; Si -0.04 2.49 -1.97; O -2.02 2.08 1.29; O -0.42 -3.29 0.07; O 1.53 2.17 -2.02; O 3.10 0.11 -1.60"}, "cell 2": {"charge_correction_in_that_eV": 0.46, "film's_bonds_changed": "none", "neighbours_Å": "O 1.94, O 1.99, O 2.56", "guest's_Bader_charge_e": 0.84, "cell's_moment_μB": 3.0, "guest's_Hirshfeld_moment_μB": 2.95, "highest_filled_level": {"over_the_film's_valence_edge_eV": 2.5, "share_on_the_guest": 0.87}, "lowest_empty_level": {"over_the_film's_valence_edge_eV": 4.46, "share_on_the_guest": 0.85}, "atoms_within_3.6_Å_of_the_guest_xyz": "O -0.55 0.12 1.86; O 0.57 -0.11 -1.90; O 2.37 -0.90 -0.37; B 0.55 0.53 2.70; Si 2.16 -0.67 -1.97; Si -1.71 -0.89 2.54; O 1.57 -0.33 2.77; Si -0.25 0.19 -3.34; O -1.81 0.04 -3.01; O -3.03 -0.69 1.68"}}}, "+2": {"mean_from_its_crystal_eV": {"r²SCAN": 3.92, "r²SCAN+rVV10": 3.77, "PBEsol": 4.75}, "mean_from_the_free_atom_eV": {"r²SCAN": -0.71, "r²SCAN+rVV10": -1.11, "PBEsol": -0.9, "HSE06": -0.98, "DD-PBE0": -1.83}, "r²SCAN_lowest_sites": {"cell 1": {"from_its_crystal_eV": 3.97, "charge_correction_in_that_eV": 1.74, "film's_bonds_changed": "none", "neighbours_Å": "O 2.08, O 2.10, O 2.15, O 2.17, O 2.20, O 2.36", "guest's_Bader_charge_e": 1.47, "cell's_moment_μB": 4.0, "guest's_Hirshfeld_moment_μB": 3.62, "highest_filled_level": {"over_the_film's_valence_edge_eV": -0.17, "share_on_the_guest": 0.91}, "lowest_empty_level": {"over_the_film's_valence_edge_eV": 1.14, "share_on_the_guest": 0.89}}, "cell 2": {"charge_correction_in_that_eV": 1.78, "film's_bonds_changed": "none", "neighbours_Å": "O 2.00, O 2.13, O 2.13, O 2.21, O 2.25", "guest's_Bader_charge_e": 1.49, "cell's_moment_μB": 4.0, "guest's_Hirshfeld_moment_μB": 3.65, "highest_filled_level": {"over_the_film's_valence_edge_eV": -0.39, "share_on_the_guest": 0.92}, "lowest_empty_level": {"over_the_film's_valence_edge_eV": 1.11, "share_on_the_guest": 0.88}}}}, "+3": {"mean_from_its_crystal_eV": {"r²SCAN": 8.33, "r²SCAN+rVV10": 8.1, "PBEsol": 8.71}, "mean_from_the_free_atom_eV": {"r²SCAN": 3.71, "r²SCAN+rVV10": 3.22, "PBEsol": 3.05, "HSE06": 3.73, "DD-PBE0": 2.82}, "r²SCAN_lowest_sites": {"cell 1": {"from_its_crystal_eV": 8.38, "charge_correction_in_that_eV": 3.82, "film's_bonds_changed": "none", "neighbours_Å": "O 2.00, O 2.05, O 2.10, O 2.13, O 2.14, O 2.23", "guest's_Bader_charge_e": 1.84, "cell's_moment_μB": 5.0, "guest's_Hirshfeld_moment_μB": 4.07, "lowest_empty_level": {"over_the_film's_valence_edge_eV": -2.2, "share_on_the_guest": 0.85}, "atoms_within_3.6_Å_of_the_guest_xyz": "O -0.28 -0.11 -1.98; O 1.20 1.18 1.16; O -1.10 -1.63 0.74; O 0.90 -1.92 -0.23; O -1.24 1.15 1.32; O 1.82 0.72 -1.08; B -0.20 -2.61 0.30; O -1.44 2.17 -0.74; Si 1.34 -0.04 -2.44; Si 0.03 1.69 2.25; O -2.62 -0.59 -0.98; B -2.03 1.98 0.46; Si 2.26 1.87 0.03; Si -1.92 -0.26 -2.42; Si -2.77 -1.55 0.34; B 1.65 -2.44 -1.36; O 1.87 -1.56 -2.36"}, "cell 2": {"charge_correction_in_that_eV": 3.76, "film's_bonds_changed": "none", "neighbours_Å": "O 2.01, O 2.05, O 2.08, O 2.09, O 2.13, O 2.28", "guest's_Bader_charge_e": 1.87, "cell's_moment_μB": 4.89, "guest's_Hirshfeld_moment_μB": 4.1, "lowest_empty_level": {"over_the_film's_valence_edge_eV": -2.26, "share_on_the_guest": 0.87}}}}}, "run_times": ["the guest's starting places, by geometry alone, 2 runs: 9 s each on 4 vCPUs (AMD EPYC 9755).", "relaxations with a learned potential, and not DFT, 20 runs (111 atoms): 4 to 27 s each on one shared H100.", "relaxations at each charge, in r²SCAN at the searches' cutoff, in our DFT code, 2 runs (111 atoms): 649 to 705 s each on one H100.", "single points in r²SCAN, then r²SCAN+rVV10, then PBEsol, with the search for lower states, in our DFT code, 12 runs (110 to 111 atoms): 58 to 551 s each on 8 vCPUs (AMD EPYC, AMD EPYC 9755).", "single points in HSE06, then DD-PBE0, with the search for lower states, in our DFT code, 2 runs (110 atoms): 16 to 19 s each on one H200.", "single points in HSE06, then DD-PBE0, with the search for lower states, in our DFT code, 10 runs (111 atoms): 32 to 67 s each on one H100.", "relaxations of the film with the guest taken out, in r²SCAN at the searches' cutoff, in our DFT code, 2 runs (110 atoms): 616 to 661 s each on 4 vCPUs (AMD EPYC 9755).", "the free atom in r²SCAN, in our DFT code (1 atoms): 56 s on 8 vCPUs (AMD EPYC).", "the free atom in r²SCAN+rVV10, in our DFT code (1 atoms): 90 s on 8 vCPUs (AMD EPYC).", "the free atom in PBEsol, in our DFT code (1 atoms): 75 s on 8 vCPUs (AMD EPYC).", "the free atom in HSE06, in our DFT code (1 atoms): 60 s on 8 vCPUs (AMD EPYC).", "the free atom in DD-PBE0, in our DFT code (1 atoms): 155 s on 8 vCPUs (AMD EPYC).", "the guest's own crystal, relaxed in r²SCAN, in our DFT code (1 atoms): 8 s on 8 vCPUs (AMD EPYC).", "the guest's own crystal, relaxed in r²SCAN+rVV10, in our DFT code (1 atoms): 10 s on 8 vCPUs (AMD EPYC).", "the guest's own crystal, relaxed in PBEsol, in our DFT code (1 atoms): 7 s on 8 vCPUs (AMD EPYC)."]}